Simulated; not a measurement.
{"formula": "ScMg6Zr", "space_group": "P4/mmm", "property": "magnetic moments under pressure", "method": {"name": "r²SCAN, from cells of slightly less and more volume with the shape and atoms relaxed, at 0 K", "program": "dft", "known_error": "In our tests of r²SCAN on three strongly magnetic metals, the net moment's fall with pressure was within 12% of the measured one in two of them, but three times too small in YFe₂, and in 29 crystals whose d ln m/d ln V was 1 or more, another meta-GGA found no magnetic order in half, and typically differed by a factor of two in the rest."}, "notes": ["The remaining notes are on the crystal's structure and ground state.", "r²SCAN can give a metal moments that are too large, or that the real one lacks, and can choose the wrong order."], "structure": {"cell": {"a": 4.505, "c": 8.868}, "sites": [["Sc", "1a", 0, 0, 0], ["Mg", "1c", 0.5, 0.5, 0], ["Mg", "1d", 0.5, 0.5, 0.5], ["Mg", "4i", 0, 0.5, 0.251], ["Zr", "1b", 0, 0, 0.5]], "relaxed_in": "r²SCAN", "starting_structure": "a calculated one from the Alexandria database"}, "values": {"log_moment_slope_with_log_volume": 0.39, "hydrostatic_bulk_modulus_GPa": 50.1}, "ground_state": {"method": "r²SCAN", "program": "dft", "energy_above_hull_meV_per_atom": 10, "magnetic_order": "antiferromagnetic"}, "notes_on_the_results": {"notes": ["With 2% less and more volume (steps of 0.02 in ln V), and the shape and atoms relaxed, in the same magnetic order, the pressure changes by +1.04 and −0.96 GPa, which is a bulk modulus of 50.1 GPa. Each 1% of volume changes a by 0.33% and c by 0.34%.", "The integral of the spin density's size, which is 0.53 μB per atom, changes by −0.79% when squeezed and by +0.79% when stretched, so d ln m/d ln V is 0.39."]}, "run_times": {"this_property": ["r²SCAN relaxation in a fixed cell, 7 runs (16 atoms, 256 k-points, spin-polarised): from 13 s (2 steps) to 25 s (3 steps) on 16 vCPUs (AMD EPYC), summing to 2.2 min."]}}